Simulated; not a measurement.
{"formula": "NaPb2AcS4", "space_group": "I4/mmm", "property": "spin–orbit splittings at the band edges", "method": {"name": "r²SCAN with spin–orbit coupling", "program": "dft", "known_error": "In our tests on 11 semiconductors with no atom heavier than tellurium, r²SCAN's split-off energies were typically 5% under the measured ones (in Carrier and Wei, arXiv:cond-mat/0403409), while its gaps are usually too narrow, and its spin splittings have had only one test against measurement (Sakano et al., arXiv:1205.3005)."}, "notes": ["The bands, and so the gap, were made self-consistent with spin–orbit coupling, with no atom moved.", "The crystal has an inversion, which with time reversal keeps every level twofold, so no band's spins are split.", "Coordinates of k are in the reciprocal axes of the conventional cell.", "The remaining notes are on the crystal's structure and ground state.", "The ground state's two gaps alone don't show whether spin–orbit coupling has inverted the bands.", "Without spin–orbit coupling, the gap in r²SCAN+rVV10 of a compound of Pb, Bi or Po can be far wider than the real one, as it is in PbTe and Bi₂Te₃.", "With spin–orbit coupling a gap in r²SCAN+rVV10 is usually too narrow, unless the bands are inverted, so it needn't be nearer the real one than the gap without."], "caution": "Some of these results are doubtful; see the notes after them.", "structure": {"cell": {"a": 5.952, "c": 11.929}, "sites": [["Na", "2a", 0, 0, 0], ["Pb", "4d", 0, 0.5, 0.25], ["Ac", "2b", 0, 0, 0.5], ["S", "4c", 0, 0.5, 0], ["S", "4e", 0, 0, 0.2502]], "relaxed_in": "r²SCAN+rVV10", "starting_structure": "a calculated one from the Alexandria database"}, "values": {"r²SCAN_gap_without_the_coupling_eV": 1.15, "r²SCAN_gap_with_the_coupling_eV": 0.43, "valence_top_at": "zone-boundary point k = (0.5, 0.5, 0)", "conduction_bottom_at": "zone-boundary point k = (0.5, 0.5, 0)", "valence_spin_splitting_meV": 0, "valence_spin_splitting_coefficient_α_eV_Å": 0, "conduction_spin_splitting_meV": 0, "conduction_spin_splitting_coefficient_α_eV_Å": 0}, "ground_state": {"method": "r²SCAN+rVV10", "program": "dft", "energy_above_hull_meV_per_atom": 0, "magnetic_order": "none"}, "notes_on_the_results": {"notes": ["In so narrow a gap the coupling may have inverted the bands, which this calculation doesn't check.", "Without the coupling, the conduction edge at the zone-boundary point k = (0.5, 0.5, 0) has three levels within 664 meV. With it, the second pair of levels there lies 935 meV higher than the first, and the third 1.28 eV higher. The closest fit to one threefold level has a split-off energy of 991 meV. That doesn't count as a value, since they may be unrelated f levels of Ac.", "Without the coupling, the valence edge isn't a threefold level that lies clear of the other bands, so it gets no split-off energy."]}, "run_times": {"this_property": ["r²SCAN single point, 2 runs (8 atoms): 4 s (75 k-points) and 16 s (200 k-points) on 4 vCPUs.", "r²SCAN single point with band energies, 2 runs (8 atoms, 75 k-points): 14 s (bands at 19 k-points) and 21 s (bands at 50 k-points) on 4 vCPUs (Intel Xeon).", "r²SCAN+SOC single point with band energies (8 atoms, 75 k-points, with a search for the band edges over many further k-points): 62 s on 16 vCPUs (Intel Xeon).", "Together these used 20 vCPU-minutes."]}}